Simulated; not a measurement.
{"formula": "Ba2ZrOSe3", "space_group": "Immm", "property": "infrared spectrum", "method": {"name": "r²SCAN+rVV10, from the harmonic vibrations at Γ and the Born charges, with the response to a field in r²SCAN", "program": "dft", "known_error": "In our tests of r²SCAN on 200 measured infrared and Raman lines of 41 crystals, half of the frequencies were within 1.6% and nine in ten within 7%, soft ones worst, but no intensity was compared with a measurement."}, "notes": ["By symmetry, the optical modes are 2Ag + 2B2g + 2B3g, seen in Raman spectra alone; and 4B1u + 4B2u + 4B3u, seen in infrared spectra alone.", "Only a few kinds of bond are examined in naming a mode's motion, so it may also stretch others.", "The lines are at their harmonic, transverse frequencies, and a negative one is imaginary. Stability away from Γ wasn't calculated. Intensities are areas, averaged over directions and for a mole of the formula as it's written. A relative one has the largest as 100, and is null where symmetry forbids the line. Brackets give the direction of the field that is absorbed. Only the main shares of the kinetic energy are given.", "The remaining notes are on the crystal's structure and ground state.", "The gap in r²SCAN+rVV10 is typically 20 to 30% too narrow, by our tests."], "structure": {"cell": {"a": 4.147, "b": 5.289, "c": 16.981}, "sites": [["Ba", "4i", 0, 0, 0.353], ["Zr", "2a", 0, 0, 0], ["O", "2b", 0, 0.5, 0.5], ["Se", "2d", 0.5, 0, 0.5], ["Se", "4i", 0, 0, 0.1624]], "relaxed_in": "r²SCAN+rVV10", "starting_structure": "a calculated one from the Alexandria database"}, "values": {"infrared_active_lines": 12, "strongest_line_cm-1": null, "as_calculated_for_the_unstable_structure": {"strongest_line_cm-1": 261, "its_intensity_km_per_mol": 2374, "total_intensity_km_per_mol": 6172, "highest_polar_longitudinal_frequency_cm-1": 487, "lines": [{"frequency_cm-1": -75, "symmetry": "B3u (∥ a)", "relative_intensity": 53, "raman_active": false, "kinetic_energy": "Zr 79%, Se 16%", "motion": "stretches Zr–O"}, {"frequency_cm-1": -33, "symmetry": "B2u (∥ b)", "relative_intensity": 4, "raman_active": false, "kinetic_energy": "O 30%, Se 27%, Ba 24%"}, {"frequency_cm-1": 55, "symmetry": "B3g", "relative_intensity": null, "raman_active": true, "kinetic_energy": "Ba 83%, Se 17%"}, {"frequency_cm-1": 66, "symmetry": "B2g", "relative_intensity": null, "raman_active": true, "kinetic_energy": "Ba 64%, Se 36%"}, {"frequency_cm-1": 83, "symmetry": "B1u (∥ c)", "relative_intensity": 5, "raman_active": false, "kinetic_energy": "Ba 33%, Se 25%, O 22%"}, {"frequency_cm-1": 93, "symmetry": "B3u (∥ a)", "relative_intensity": 8, "raman_active": false, "kinetic_energy": "Se 80%, Ba 20%"}, {"frequency_cm-1": 106, "symmetry": "B2g", "relative_intensity": null, "raman_active": true, "kinetic_energy": "Se 64%, Ba 36%"}, {"frequency_cm-1": 109, "symmetry": "B2u (∥ b)", "relative_intensity": 14, "raman_active": false, "kinetic_energy": "Se 69%, Ba 28%"}, {"frequency_cm-1": 110, "symmetry": "Ag", "relative_intensity": null, "raman_active": true, "kinetic_energy": "Ba 100%"}, {"frequency_cm-1": 118, "symmetry": "B3u (∥ a)", "relative_intensity": 7, "raman_active": false, "kinetic_energy": "Se 57%, Ba 34%"}, {"frequency_cm-1": 119, "symmetry": "B3g", "relative_intensity": null, "raman_active": true, "kinetic_energy": "Se 83%, Ba 17%"}, {"frequency_cm-1": 146, "symmetry": "B1u (∥ c)", "relative_intensity": 10, "raman_active": false, "kinetic_energy": "Se 75%, Ba 21%"}, {"frequency_cm-1": 166, "symmetry": "B1u (∥ c)", "relative_intensity": 17, "raman_active": false, "kinetic_energy": "Se 53%, Zr 47%"}, {"frequency_cm-1": 170, "symmetry": "B2u (∥ b)", "relative_intensity": 29, "raman_active": false, "kinetic_energy": "Zr 51%, O 46%"}, {"frequency_cm-1": 177, "symmetry": "Ag", "relative_intensity": null, "raman_active": true, "kinetic_energy": "Se 100%"}, {"frequency_cm-1": 241, "symmetry": "B1u (∥ c)", "relative_intensity": 7, "raman_active": false, "kinetic_energy": "O 74%, Zr 15%"}, {"frequency_cm-1": 250, "symmetry": "B2u (∥ b)", "relative_intensity": 7, "raman_active": false, "kinetic_energy": "Se 65%, O 21%"}, {"frequency_cm-1": 261, "symmetry": "B3u (∥ a)", "relative_intensity": 100, "raman_active": false, "kinetic_energy": "O 90%", "motion": "stretches Zr–O"}]}}, "ground_state": {"method": "r²SCAN+rVV10", "program": "dft", "energy_above_hull_meV_per_atom": 98, "magnetic_order": "none"}, "notes_on_the_results": {"notes": ["No line or strength counts as a value, since the structure is unstable.", "The Born charges, as means over directions and each element's atoms, are 2.68 for Ba, 6.39 for Zr, −3.62 for O and −2.71 for Se. A line's dipole needn't follow from the mean Born charges, since their principal values run from 5.11 to 7.38 for Zr, from −7.25 to −1.64 for O and from −4.68 to −1.48 for Se.", "An imaginary frequency means that in r²SCAN+rVV10 the crystal would distort along that vibration. Moving the atoms along the vibration at 75i cm⁻¹ would lower the space group to Imm2."]}, "run_times": {"this_property": ["r²SCAN+rVV10 finite-difference Γ-point phonons with their ground state (7 atoms, 120 k-points): 49 s on 16 vCPUs (Intel Xeon).", "r²SCAN DFPT permittivity and Born charges with their ground state (7 atoms, 120 k-points, further k-points of its own for the field's response): 17 s on 16 vCPUs (AMD EPYC).", "Together these used 18 vCPU-minutes."]}}